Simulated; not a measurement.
{"material": "amorphous Si₀.₇Nb₀.₃O₂.₁₅ on 4H-SiC", "family": "amorphous insulators on GaN and silicon carbide", "design": {"channel": "4H-SiC", "host": "Si", "guest": "Nb", "share": 0.3, "nitrogen": 0}, "what": "one periodic stack of amorphous Si₀.₇Nb₀.₃O₂.₁₅ and 4H-SiC(0001), with two interfaces", "formula": "Nb10C120H24O83Si143", "method": "Quenched from the melt with the learned potential PET-MAD, and partly relaxed in r²SCAN with the channel's inner planes held. The barriers use this stack's line-up, HSE06 edges for the channel, and dielectric-dependent PBE0 edges for the vibrating glass. The channel is two mirrored halves, whose backs are capped with hydrogen and face each other across a gap.", "check_against_measurements": {"summary": "Barriers for holes were compared with 18 photoemission values from three groups, mostly of simple oxides on GaN. A change of insulator within one group's values was 0.63 eV off, against 1.03 eV for predicting no change, but among the metal oxides alone it was hardly better than predicting no change. Barriers for electrons failed the same check (1.6 eV off, no better than no change), and oxynitrides, the interface's own dipole and the other properties are unchecked.", "properties": {"barrier for holes": {"bar": "missed, with an error in a change of 0.63 eV, where 0.5 was allowed and predicting no change gives 1.03", "least_change_taken_as_resolved": "0.65 eV"}}, "failed": {"barrier for electrons": "an error in a change of 1.63 eV, against a bar of 0.50 and 1.60 for predicting no change"}}, "known_limit": "Against 12 measured cases on GaN and SiC, ten of this method's conduction edges were within about 0.8 eV, as often high as low. MgO's was about 3 eV too low, and that of an oxide of Al and Ti 1.5 eV too high. So a change in the barrier for electrons between insulators was no better than predicting none.", "caveats": ["By our own rule, a cell is partly crystallised if its cations' strongest Bragg peak is over half a perfect crystal's. Glassy ones have 0.15 to 0.4 of it, and some lie between.", "The hybrid's gaps of these glasses can miss those of real films by about 2 eV either way. Silica's is 9.9 eV against a measured 8.9 (Afanas'ev and Stesmans, 2000), and MgO's barriers on GaN are 2.3 eV for holes and 0.1 for electrons, against a measured 1.2 and 2.8 (Supardan and colleagues, 2019)."], "against_photoemission": "This very pair wasn't compared. In the check's SiO₂ on 4H-SiC, the insulator's conduction edge over the channel's valence edge is 0.13 eV above one group's measured value, and the barrier for holes is 0.88 eV above one group's measured value. This design may miss by another amount.", "quench_ps": 13.8, "partly_crystallised": false, "strongest_bragg_peak_of_the_cations": 0.264, "barriers_ev": {"electrons": 0.293, "holes": 4.126}, "r2scan_gap_at_one_k_point_ev": 0.929, "largest_force_left_ev_angstrom": 0.042, "structure_from_learned_potential": {"lattice_angstrom": [[9.228, 5.328, 0.0], [-9.228, 5.328, 0.0], [0.0, 0.0, 47.101]], "sites_fractional": [["Si", 0.9954, 0.5092, 0.5836], ["Si", 0.1687, 0.8379, 0.5797], ["Si", 0.002, 0.0027, 0.5806], ["Si", 0.1657, 0.3371, 0.5818], ["Si", 0.3323, 0.6675, 0.5863], ["Si", 0.3319, 0.1675, 0.581], ["Si", 0.5068, 0.5019, 0.5838], ["Si", 0.6731, 0.8428, 0.5834], ["Si", 0.4958, 0.0017, 0.5829], ["Si", 0.6614, 0.3319, 0.5818], ["Si", 0.8358, 0.6745, 0.5804], ["Si", 0.8344, 0.171, 0.5814], ["C", 0.1673, 0.6679, 0.5696], ["C", 0.3347, 0.0035, 0.5668], ["C", 0.1671, 0.1705, 0.5683], ["C", 0.3377, 0.5039, 0.5709], ["C", 0.4998, 0.8351, 0.5711], ["C", 0.4982, 0.3347, 0.5683], ["C", 0.667, 0.6723, 0.5693], ["C", 0.8364, 0.0058, 0.5677], ["C", 0.6653, 0.1671, 0.5694], ["C", 0.8285, 0.5015, 0.5685], ["C", 0.0024, 0.8378, 0.567], ["C", 0.9991, 0.3412, 0.5695], ["Si", 0.1671, 0.6662, 0.5291], ["Si", 0.3339, 0.0006, 0.5277], ["Si", 0.1668, 0.1673, 0.5283], ["Si", 0.3347, 0.5013, 0.5296], ["Si", 0.4994, 0.8331, 0.5297], ["Si", 0.4995, 0.3337, 0.5284], ["Si", 0.6661, 0.6676, 0.5289], ["Si", 0.8336, 0.0008, 0.5282], ["Si", 0.666, 0.1663, 0.5287], ["Si", 0.8325, 0.4999, 0.5285], ["Si", 0.0004, 0.8342, 0.5277], ["Si", 0.9997, 0.3352, 0.5289], ["C", 0.1667, 0.5, 0.5151], ["C", 0.3333, 0.8333, 0.5151], ["C", 0.1667, 1.0, 0.5151], ["C", 0.3333, 0.3333, 0.5151], ["C", 0.5, 0.6667, 0.5151], ["C", 0.5, 0.1667, 0.5151], ["C", 0.6667, 0.5, 0.5151], ["C", 0.8333, 0.8333, 0.5151], ["C", 0.6667, 1.0, 0.5151], ["C", 0.8333, 0.3333, 0.5151], ["C", 0.0, 0.6667, 0.5151], ["C", 0.0, 0.1667, 0.5151], ["Si", 0.1667, 0.5, 0.4749], ["Si", 0.3333, 0.8333, 0.4749], ["Si", 0.1667, 1.0, 0.4749], ["Si", 0.3333, 0.3333, 0.4749], ["Si", 0.5, 0.6667, 0.4749], ["Si", 0.5, 0.1667, 0.4749], ["Si", 0.6667, 0.5, 0.4749], ["Si", 0.8333, 0.8333, 0.4749], ["Si", 0.6667, 1.0, 0.4749], ["Si", 0.8333, 0.3333, 0.4749], ["Si", 0.0, 0.6667, 0.4749], ["Si", 0.0, 0.1667, 0.4749], ["C", 0.1667, 0.6667, 0.4615], ["C", 0.3333, 0.0, 0.4615], ["C", 0.1667, 0.1667, 0.4615], ["C", 0.3333, 0.5, 0.4615], ["C", 0.5, 0.8333, 0.4615], ["C", 0.5, 0.3333, 0.4615], ["C", 0.6667, 0.6667, 0.4615], ["C", 0.8333, 0.0, 0.4615], ["C", 0.6667, 0.1667, 0.4615], ["C", 0.8333, 0.5, 0.4615], ["C", 0.0, 0.8333, 0.4615], ["C", 0.0, 0.3333, 0.4615], ["Si", 0.1667, 0.6667, 0.4214], ["Si", 0.3333, 0.0, 0.4214], ["Si", 0.1667, 0.1667, 0.4214], ["Si", 0.3333, 0.5, 0.4214], ["Si", 0.5, 0.8333, 0.4214], ["Si", 0.5, 0.3333, 0.4214], ["Si", 0.6667, 0.6667, 0.4214], ["Si", 0.8333, 0.0, 0.4214], ["Si", 0.6667, 0.1667, 0.4214], ["Si", 0.8333, 0.5, 0.4214], ["Si", 0.0, 0.8333, 0.4214], ["Si", 0.0, 0.3333, 0.4214], ["C", 1.0, 0.5, 0.4082], ["C", 0.1667, 0.8333, 0.4082], ["C", 0.0, 0.0, 0.4082], ["C", 0.1667, 0.3333, 0.4082], ["C", 0.3333, 0.6667, 0.4082], ["C", 0.3333, 0.1667, 0.4082], ["C", 0.5, 0.5, 0.4082], ["C", 0.6667, 0.8333, 0.4082], ["C", 0.5, 1.0, 0.4082], ["C", 0.6667, 0.3333, 0.4082], ["C", 0.8333, 0.6667, 0.4082], ["C", 0.8333, 0.1667, 0.4082], ["Si", 1.0, 0.5, 0.368], ["Si", 0.1667, 0.8333, 0.368], ["Si", 0.0, 0.0, 0.368], ["Si", 0.1667, 0.3333, 0.368], ["Si", 0.3333, 0.6667, 0.368], ["Si", 0.3333, 0.1667, 0.368], ["Si", 0.5, 0.5, 0.368], ["Si", 0.6667, 0.8333, 0.368], ["Si", 0.5, 1.0, 0.368], ["Si", 0.6667, 0.3333, 0.368], ["Si", 0.8333, 0.6667, 0.368], ["Si", 0.8333, 0.1667, 0.368], ["C", 0.1667, 0.6667, 0.3546], ["C", 0.3333, 0.0, 0.3546], ["C", 0.1667, 0.1667, 0.3546], ["C", 0.3333, 0.5, 0.3546], ["C", 0.5, 0.8333, 0.3546], ["C", 0.5, 0.3333, 0.3546], ["C", 0.6667, 0.6667, 0.3546], ["C", 0.8333, 0.0, 0.3546], ["C", 0.6667, 0.1667, 0.3546], ["C", 0.8333, 0.5, 0.3546], ["C", 0.0, 0.8333, 0.3546], ["C", 0.0, 0.3333, 0.3546], ["H", 0.1667, 0.6667, 0.3319], ["H", 0.3333, 0.0, 0.3319], ["H", 0.1667, 0.1667, 0.3319], ["H", 0.3333, 0.5, 0.3319], ["H", 0.5, 0.8333, 0.3319], ["H", 0.5, 0.3333, 0.3319], ["H", 0.6667, 0.6667, 0.3319], ["H", 0.8333, 0.0, 0.3319], ["H", 0.6667, 0.1667, 0.3319], ["H", 0.8333, 0.5, 0.3319], ["H", 0.0, 0.8333, 0.3319], ["H", 0.0, 0.3333, 0.3319], ["Si", 0.9968, 0.5002, 0.9987], ["Si", 0.1649, 0.8343, 0.0008], ["Si", 0.9966, 0.9994, 0.0017], ["Si", 0.1703, 0.335, 0.9991], ["Si", 0.3328, 0.6693, 0.001], ["Si", 0.3308, 0.1602, 0.9991], ["Si", 0.4971, 0.4998, 0.0001], ["Si", 0.6689, 0.8339, 0.0016], ["Si", 0.5016, 0.9952, 0.0002], ["Si", 0.6618, 0.3344, 0.9994], ["Si", 0.8276, 0.6633, 0.9996], ["Si", 0.8331, 0.1635, 0.9997], ["C", 0.1631, 0.6657, 0.013], ["C", 0.3348, 0.9982, 0.0136], ["C", 0.1671, 0.1661, 0.0129], ["C", 0.3323, 0.5016, 0.0135], ["C", 0.5009, 0.8316, 0.0145], ["C", 0.4942, 0.3303, 0.0131], ["C", 0.6641, 0.6648, 0.0138], ["C", 0.8325, 0.0007, 0.0154], ["C", 0.6666, 0.1674, 0.012], ["C", 0.8313, 0.4985, 0.0131], ["C", 0.9963, 0.8309, 0.0133], ["C", 0.0004, 0.3338, 0.0116], ["Si", 0.1656, 0.6662, 0.0533], ["Si", 0.3339, 0.0, 0.0535], ["Si", 0.1672, 0.167, 0.0532], ["Si", 0.3333, 0.5002, 0.0534], ["Si", 0.5003, 0.833, 0.0539], ["Si", 0.4986, 0.3324, 0.0532], ["Si", 0.6662, 0.6662, 0.0536], ["Si", 0.8331, 0.0003, 0.0543], ["Si", 0.6667, 0.1669, 0.0529], ["Si", 0.8331, 0.4997, 0.0531], ["Si", 0.9989, 0.8325, 0.0534], ["Si", 0.0001, 0.3335, 0.0527], ["C", 0.1667, 0.5, 0.0667], ["C", 0.3333, 0.8333, 0.0667], ["C", 0.1667, 1.0, 0.0667], ["C", 0.3333, 0.3333, 0.0667], ["C", 0.5, 0.6667, 0.0667], ["C", 0.5, 0.1667, 0.0667], ["C", 0.6667, 0.5, 0.0667], ["C", 0.8333, 0.8333, 0.0667], ["C", 0.6667, 1.0, 0.0667], ["C", 0.8333, 0.3333, 0.0667], ["C", 0.0, 0.6667, 0.0667], ["C", 0.0, 0.1667, 0.0667], ["Si", 0.1667, 0.5, 0.1069], ["Si", 0.3333, 0.8333, 0.1069], ["Si", 0.1667, 1.0, 0.1069], ["Si", 0.3333, 0.3333, 0.1069], ["Si", 0.5, 0.6667, 0.1069], ["Si", 0.5, 0.1667, 0.1069], ["Si", 0.6667, 0.5, 0.1069], ["Si", 0.8333, 0.8333, 0.1069], ["Si", 0.6667, 1.0, 0.1069], ["Si", 0.8333, 0.3333, 0.1069], ["Si", 0.0, 0.6667, 0.1069], ["Si", 0.0, 0.1667, 0.1069], ["C", 0.1667, 0.6667, 0.1203], ["C", 0.3333, 0.0, 0.1203], ["C", 0.1667, 0.1667, 0.1203], ["C", 0.3333, 0.5, 0.1203], ["C", 0.5, 0.8333, 0.1203], ["C", 0.5, 0.3333, 0.1203], ["C", 0.6667, 0.6667, 0.1203], ["C", 0.8333, 0.0, 0.1203], ["C", 0.6667, 0.1667, 0.1203], ["C", 0.8333, 0.5, 0.1203], ["C", 0.0, 0.8333, 0.1203], ["C", 0.0, 0.3333, 0.1203], ["Si", 0.1667, 0.6667, 0.1604], ["Si", 0.3333, 0.0, 0.1604], ["Si", 0.1667, 0.1667, 0.1604], ["Si", 0.3333, 0.5, 0.1604], ["Si", 0.5, 0.8333, 0.1604], ["Si", 0.5, 0.3333, 0.1604], ["Si", 0.6667, 0.6667, 0.1604], ["Si", 0.8333, 0.0, 0.1604], ["Si", 0.6667, 0.1667, 0.1604], ["Si", 0.8333, 0.5, 0.1604], ["Si", 0.0, 0.8333, 0.1604], ["Si", 0.0, 0.3333, 0.1604], ["C", 1.0, 0.5, 0.1736], ["C", 0.1667, 0.8333, 0.1736], ["C", 0.0, 0.0, 0.1736], ["C", 0.1667, 0.3333, 0.1736], ["C", 0.3333, 0.6667, 0.1736], ["C", 0.3333, 0.1667, 0.1736], ["C", 0.5, 0.5, 0.1736], ["C", 0.6667, 0.8333, 0.1736], ["C", 0.5, 1.0, 0.1736], ["C", 0.6667, 0.3333, 0.1736], ["C", 0.8333, 0.6667, 0.1736], ["C", 0.8333, 0.1667, 0.1736], ["Si", 1.0, 0.5, 0.2138], ["Si", 0.1667, 0.8333, 0.2138], ["Si", 0.0, 0.0, 0.2138], ["Si", 0.1667, 0.3333, 0.2138], ["Si", 0.3333, 0.6667, 0.2138], ["Si", 0.3333, 0.1667, 0.2138], ["Si", 0.5, 0.5, 0.2138], ["Si", 0.6667, 0.8333, 0.2138], ["Si", 0.5, 1.0, 0.2138], ["Si", 0.6667, 0.3333, 0.2138], ["Si", 0.8333, 0.6667, 0.2138], ["Si", 0.8333, 0.1667, 0.2138], ["C", 0.1667, 0.6667, 0.2272], ["C", 0.3333, 0.0, 0.2272], ["C", 0.1667, 0.1667, 0.2272], ["C", 0.3333, 0.5, 0.2272], ["C", 0.5, 0.8333, 0.2272], ["C", 0.5, 0.3333, 0.2272], ["C", 0.6667, 0.6667, 0.2272], ["C", 0.8333, 0.0, 0.2272], ["C", 0.6667, 0.1667, 0.2272], ["C", 0.8333, 0.5, 0.2272], ["C", 0.0, 0.8333, 0.2272], ["C", 0.0, 0.3333, 0.2272], ["H", 0.1667, 0.6667, 0.2499], ["H", 0.3333, 0.0, 0.2499], ["H", 0.1667, 0.1667, 0.2499], ["H", 0.3333, 0.5, 0.2499], ["H", 0.5, 0.8333, 0.2499], ["H", 0.5, 0.3333, 0.2499], ["H", 0.6667, 0.6667, 0.2499], ["H", 0.8333, 0.0, 0.2499], ["H", 0.6667, 0.1667, 0.2499], ["H", 0.8333, 0.5, 0.2499], ["H", 0.0, 0.8333, 0.2499], ["H", 0.0, 0.3333, 0.2499], ["O", 0.0704, 0.075, 0.8028], ["Si", 0.1472, 0.3507, 0.6495], ["Si", 0.1248, 0.6345, 0.892], ["O", 0.6004, 0.3854, 0.8182], ["Si", 0.6046, 0.4166, 0.6384], ["O", 0.4671, 0.0034, 0.6175], ["O", 0.9427, 0.1719, 0.764], ["O", 0.1315, 0.9936, 0.9223], ["O", 0.7001, 0.6772, 0.9136], ["O", 0.0723, 0.6679, 0.8035], ["O", 0.1499, 0.3267, 0.6155], ["Si", 0.3653, 0.2187, 0.7505], ["O", 0.6491, 0.3517, 0.9655], ["O", 0.6147, 0.1425, 0.8034], ["Si", 0.9558, 0.033, 0.7767], ["Nb", 0.076, 0.0715, 0.8923], ["Si", 0.5259, 0.2341, 0.8006], ["O", 0.3731, 0.6032, 0.7022], ["O", 0.4895, 0.6175, 0.7526], ["O", 0.3483, 0.9502, 0.9246], ["O", 0.1859, 0.0843, 0.8646], ["O", 0.3225, 0.6601, 0.6208], ["O", 0.5028, 0.8035, 0.6635], ["O", 0.8538, 0.9886, 0.9193], ["O", 0.2713, 0.0441, 0.7487], ["Si", 0.2429, 0.9848, 0.944], ["O", 0.182, 0.8578, 0.6141], ["O", 0.3358, 0.6895, 0.9667], ["O", 0.7732, 0.6907, 0.7998], ["O", 0.0337, 0.1882, 0.6602], ["O", 0.1722, 0.2697, 0.9061], ["O", 0.625, 0.8146, 0.7144], ["O", 0.859, 0.2685, 0.7075], ["Si", 0.1043, 0.6431, 0.7706], ["O", 0.9902, 0.4849, 0.7582], ["O", 0.0007, 0.0015, 0.6157], ["O", 0.8048, 0.4678, 0.921], ["O", 0.3166, 0.7573, 0.8355], ["O", 0.2817, 0.9781, 0.662], ["O", 0.6321, 0.3028, 0.7097], ["Si", 0.4183, 0.6721, 0.7755], ["O", 0.5097, 0.8485, 0.7802], ["O", 0.8035, 0.6458, 0.9654], ["Nb", 0.7138, 0.8214, 0.8905], ["Nb", 0.3195, 0.4059, 0.9315], ["O", 0.1619, 0.3744, 0.726], ["O", 0.3035, 0.7338, 0.8904], ["O", 0.2815, 0.27, 0.7729], ["Si", 0.5312, 0.3716, 0.6994], ["O", 0.3569, 0.1406, 0.8114], ["O", 0.4839, 0.3882, 0.9188], ["O", 0.6922, 0.8534, 0.967], ["Si", 0.6849, 0.1869, 0.7118], ["O", 0.3671, 0.5834, 0.9221], ["O", 0.2575, 0.6416, 0.7707], ["Si", 0.6235, 0.9024, 0.6857], ["O", 0.6408, 0.3197, 0.6164], ["O", 0.3169, 0.4458, 0.6586], ["O", 0.8362, 0.1667, 0.6168], ["O", 0.7914, 0.9603, 0.7904], ["Si", 0.8361, 0.9943, 0.9529], ["O", 0.6715, 0.6572, 0.8562], ["Nb", 0.4229, 0.8276, 0.9362], ["Si", 0.2909, 0.4805, 0.8287], ["O", 0.0645, 0.6963, 0.9171], ["O", 0.6684, 0.1207, 0.7453], ["O", 0.9938, 0.5057, 0.9637], ["O", 0.1071, 0.8885, 0.7056], ["O", 0.2696, 0.3225, 0.8271], ["O", 0.9919, 0.9492, 0.7523], ["O", 0.855, 0.6933, 0.6144], ["Si", 0.912, 0.6173, 0.637], ["O", 0.104, 0.47, 0.6601], ["O", 0.4286, 0.5863, 0.8055], ["O", 0.4964, 0.4992, 0.9654], ["O", 0.3873, 0.2862, 0.7195], ["O", 0.5828, 0.8687, 0.9167], ["O", 0.7836, 0.9604, 0.6728], ["Si", 0.5188, 0.6388, 0.7178], ["O", 0.3182, 0.1335, 0.964], ["O", 0.3567, 0.5587, 0.8587], ["O", 0.0545, 0.4753, 0.9079], ["O", 0.3274, 0.1475, 0.6159], ["Nb", 0.6617, 0.4993, 0.9385], ["O", 0.7082, 0.8746, 0.6172], ["Si", 0.1448, 0.637, 0.8302], ["O", 0.5913, 0.5417, 0.7079], ["Nb", 0.6679, 0.0339, 0.7791], ["O", 0.9779, 0.5341, 0.6178], ["O", 0.1452, 0.4857, 0.8225], ["O", 0.0145, 0.7334, 0.66], ["Nb", 0.9956, 0.3311, 0.7377], ["O", 0.5361, 0.4935, 0.6182], ["Si", 0.9701, 0.528, 0.9307], ["Si", 0.3983, 0.7299, 0.8626], ["O", 0.5057, 0.972, 0.9661], ["O", 0.6033, 0.0416, 0.6936], ["Nb", 0.6303, 0.582, 0.8211], ["O", 0.9785, 0.9991, 0.9674], ["O", 0.0994, 0.7681, 0.7534], ["O", 0.8903, 0.9311, 0.8722], ["O", 0.7616, 0.5133, 0.6539], ["Nb", 0.312, 0.6265, 0.6641], ["Si", 0.1594, 0.8302, 0.6782], ["Si", 0.2411, 0.1947, 0.8046], ["O", 0.1673, 0.8496, 0.9664], ["Nb", 0.8744, 0.0387, 0.6379], ["O", 0.5678, 0.8318, 0.8644], ["Si", 0.1142, 0.9124, 0.7391], ["Si", 0.3188, 0.9999, 0.6286], ["O", 0.8346, 0.1389, 0.9651], ["O", 0.5025, 0.337, 0.6659], ["O", 0.0637, 0.6223, 0.86], ["O", 0.1929, 0.3469, 0.9648], ["O", 0.5182, 0.2624, 0.7668], ["O", 0.2302, 0.7319, 0.6848]]}, "structure_after_r2scan": {"lattice_angstrom": [[9.228, 5.328, 0.0], [-9.228, 5.328, 0.0], [0.0, 0.0, 47.101]], "sites_fractional": [["Si", 0.9953, 0.5058, 0.5831], ["Si", 0.1683, 0.8353, 0.5795], ["Si", 0.0021, 0.0003, 0.5799], ["Si", 0.165, 0.3342, 0.5815], ["Si", 0.3324, 0.6646, 0.5859], ["Si", 0.3317, 0.1651, 0.5806], ["Si", 0.5067, 0.4984, 0.5836], ["Si", 0.6724, 0.8393, 0.5829], ["Si", 0.4957, 0.9993, 0.5826], ["Si", 0.6623, 0.3297, 0.5811], ["Si", 0.8363, 0.6715, 0.5802], ["Si", 0.834, 0.168, 0.5814], ["C", 0.1673, 0.6658, 0.5696], ["C", 0.3343, 0.0012, 0.5667], ["C", 0.1673, 0.1687, 0.568], ["C", 0.3374, 0.501, 0.5709], ["C", 0.4995, 0.8328, 0.571], ["C", 0.4982, 0.3321, 0.5681], ["C", 0.6671, 0.6693, 0.5694], ["C", 0.836, 0.0032, 0.5675], ["C", 0.6653, 0.1646, 0.5692], ["C", 0.8291, 0.4994, 0.5682], ["C", 0.002, 0.835, 0.5669], ["C", 0.9987, 0.3385, 0.5693], ["Si", 0.1671, 0.6659, 0.529], ["Si", 0.3339, 0.0003, 0.5277], ["Si", 0.1669, 0.167, 0.5281], ["Si", 0.3348, 0.5007, 0.5295], ["Si", 0.4994, 0.8328, 0.5296], ["Si", 0.4994, 0.3332, 0.5283], ["Si", 0.6661, 0.667, 0.5289], ["Si", 0.8336, 0.0005, 0.5281], ["Si", 0.6661, 0.1658, 0.5286], ["Si", 0.8325, 0.4995, 0.5284], ["Si", 0.0003, 0.8337, 0.5276], ["Si", 0.9994, 0.3347, 0.5288], ["C", 0.1667, 0.5, 0.5151], ["C", 0.3333, 0.8333, 0.5151], ["C", 0.1667, 1.0, 0.5151], ["C", 0.3333, 0.3333, 0.5151], ["C", 0.5, 0.6667, 0.5151], ["C", 0.5, 0.1667, 0.5151], ["C", 0.6667, 0.5, 0.5151], ["C", 0.8333, 0.8333, 0.5151], ["C", 0.6667, 1.0, 0.5151], ["C", 0.8333, 0.3333, 0.5151], ["C", 0.0, 0.6667, 0.5151], ["C", 0.0, 0.1667, 0.5151], ["Si", 0.1667, 0.5, 0.4749], ["Si", 0.3333, 0.8333, 0.4749], ["Si", 0.1667, 1.0, 0.4749], ["Si", 0.3333, 0.3333, 0.4749], ["Si", 0.5, 0.6667, 0.4749], ["Si", 0.5, 0.1667, 0.4749], ["Si", 0.6667, 0.5, 0.4749], ["Si", 0.8333, 0.8333, 0.4749], ["Si", 0.6667, 1.0, 0.4749], ["Si", 0.8333, 0.3333, 0.4749], ["Si", 0.0, 0.6667, 0.4749], ["Si", 0.0, 0.1667, 0.4749], ["C", 0.1667, 0.6667, 0.4615], ["C", 0.3333, 0.0, 0.4615], ["C", 0.1667, 0.1667, 0.4615], ["C", 0.3333, 0.5, 0.4615], ["C", 0.5, 0.8333, 0.4615], ["C", 0.5, 0.3333, 0.4615], ["C", 0.6667, 0.6667, 0.4615], ["C", 0.8333, 0.0, 0.4615], ["C", 0.6667, 0.1667, 0.4615], ["C", 0.8333, 0.5, 0.4615], ["C", 0.0, 0.8333, 0.4615], ["C", 0.0, 0.3333, 0.4615], ["Si", 0.1667, 0.6667, 0.4214], ["Si", 0.3333, 0.0, 0.4214], ["Si", 0.1667, 0.1667, 0.4214], ["Si", 0.3333, 0.5, 0.4214], ["Si", 0.5, 0.8333, 0.4214], ["Si", 0.5, 0.3333, 0.4214], ["Si", 0.6667, 0.6667, 0.4214], ["Si", 0.8333, 0.0, 0.4214], ["Si", 0.6667, 0.1667, 0.4214], ["Si", 0.8333, 0.5, 0.4214], ["Si", 0.0, 0.8333, 0.4214], ["Si", 0.0, 0.3333, 0.4214], ["C", 1.0, 0.5, 0.4082], ["C", 0.1667, 0.8333, 0.4082], ["C", 0.0, 0.0, 0.4082], ["C", 0.1667, 0.3333, 0.4082], ["C", 0.3333, 0.6667, 0.4082], ["C", 0.3333, 0.1667, 0.4082], ["C", 0.5, 0.5, 0.4082], ["C", 0.6667, 0.8333, 0.4082], ["C", 0.5, 1.0, 0.4082], ["C", 0.6667, 0.3333, 0.4082], ["C", 0.8333, 0.6667, 0.4082], ["C", 0.8333, 0.1667, 0.4082], ["Si", 1.0, 0.5, 0.368], ["Si", 0.1667, 0.8333, 0.368], ["Si", 0.0, 0.0, 0.368], ["Si", 0.1667, 0.3333, 0.368], ["Si", 0.3333, 0.6667, 0.368], ["Si", 0.3333, 0.1667, 0.368], ["Si", 0.5, 0.5, 0.368], ["Si", 0.6667, 0.8333, 0.368], ["Si", 0.5, 1.0, 0.368], ["Si", 0.6667, 0.3333, 0.368], ["Si", 0.8333, 0.6667, 0.368], ["Si", 0.8333, 0.1667, 0.368], ["C", 0.1667, 0.6667, 0.3546], ["C", 0.3333, 0.0, 0.3546], ["C", 0.1667, 0.1667, 0.3546], ["C", 0.3333, 0.5, 0.3546], ["C", 0.5, 0.8333, 0.3546], ["C", 0.5, 0.3333, 0.3546], ["C", 0.6667, 0.6667, 0.3546], ["C", 0.8333, 0.0, 0.3546], ["C", 0.6667, 0.1667, 0.3546], ["C", 0.8333, 0.5, 0.3546], ["C", 0.0, 0.8333, 0.3546], ["C", 0.0, 0.3333, 0.3546], ["H", 0.1667, 0.6667, 0.3319], ["H", 0.3333, 0.0, 0.3319], ["H", 0.1667, 0.1667, 0.3319], ["H", 0.3333, 0.5, 0.3319], ["H", 0.5, 0.8333, 0.3319], ["H", 0.5, 0.3333, 0.3319], ["H", 0.6667, 0.6667, 0.3319], ["H", 0.8333, 0.0, 0.3319], ["H", 0.6667, 0.1667, 0.3319], ["H", 0.8333, 0.5, 0.3319], ["H", 0.0, 0.8333, 0.3319], ["H", 0.0, 0.3333, 0.3319], ["Si", 0.9979, 0.4995, 0.9989], ["Si", 0.1654, 0.8331, 0.0008], ["Si", 0.9975, 0.9987, 0.0017], ["Si", 0.1708, 0.334, 0.9989], ["Si", 0.3339, 0.6689, 0.0006], ["Si", 0.3307, 0.1593, 0.999], ["Si", 0.4981, 0.4987, 1.0], ["Si", 0.6692, 0.8335, 0.0015], ["Si", 0.5031, 0.997, 0.0009], ["Si", 0.6634, 0.3335, 0.9997], ["Si", 0.8284, 0.6628, 0.9996], ["Si", 0.8342, 0.1636, 0.9997], ["C", 0.1644, 0.6652, 0.0127], ["C", 0.3351, 0.9977, 0.0135], ["C", 0.1675, 0.1654, 0.0127], ["C", 0.3332, 0.5013, 0.013], ["C", 0.5014, 0.8316, 0.0142], ["C", 0.4951, 0.3294, 0.0128], ["C", 0.6647, 0.6647, 0.0136], ["C", 0.8331, 0.0001, 0.0152], ["C", 0.6682, 0.1677, 0.0123], ["C", 0.8325, 0.4983, 0.013], ["C", 0.9973, 0.8306, 0.0131], ["C", 0.0012, 0.3333, 0.0115], ["Si", 0.1658, 0.6661, 0.0532], ["Si", 0.3339, 0.9999, 0.0535], ["Si", 0.1672, 0.1668, 0.0532], ["Si", 0.3334, 0.5003, 0.0533], ["Si", 0.5002, 0.8327, 0.0539], ["Si", 0.4985, 0.3322, 0.0531], ["Si", 0.6662, 0.6662, 0.0535], ["Si", 0.8332, 0.0001, 0.0542], ["Si", 0.6672, 0.1671, 0.0531], ["Si", 0.8333, 0.4997, 0.0532], ["Si", 0.9989, 0.8322, 0.0534], ["Si", 0.0002, 0.3333, 0.0527], ["C", 0.1667, 0.5, 0.0667], ["C", 0.3333, 0.8333, 0.0667], ["C", 0.1667, 1.0, 0.0667], ["C", 0.3333, 0.3333, 0.0667], ["C", 0.5, 0.6667, 0.0667], ["C", 0.5, 0.1667, 0.0667], ["C", 0.6667, 0.5, 0.0667], ["C", 0.8333, 0.8333, 0.0667], ["C", 0.6667, 1.0, 0.0667], ["C", 0.8333, 0.3333, 0.0667], ["C", 0.0, 0.6667, 0.0667], ["C", 0.0, 0.1667, 0.0667], ["Si", 0.1667, 0.5, 0.1069], ["Si", 0.3333, 0.8333, 0.1069], ["Si", 0.1667, 1.0, 0.1069], ["Si", 0.3333, 0.3333, 0.1069], ["Si", 0.5, 0.6667, 0.1069], ["Si", 0.5, 0.1667, 0.1069], ["Si", 0.6667, 0.5, 0.1069], ["Si", 0.8333, 0.8333, 0.1069], ["Si", 0.6667, 1.0, 0.1069], ["Si", 0.8333, 0.3333, 0.1069], ["Si", 0.0, 0.6667, 0.1069], ["Si", 0.0, 0.1667, 0.1069], ["C", 0.1667, 0.6667, 0.1203], ["C", 0.3333, 0.0, 0.1203], ["C", 0.1667, 0.1667, 0.1203], ["C", 0.3333, 0.5, 0.1203], ["C", 0.5, 0.8333, 0.1203], ["C", 0.5, 0.3333, 0.1203], ["C", 0.6667, 0.6667, 0.1203], ["C", 0.8333, 0.0, 0.1203], ["C", 0.6667, 0.1667, 0.1203], ["C", 0.8333, 0.5, 0.1203], ["C", 0.0, 0.8333, 0.1203], ["C", 0.0, 0.3333, 0.1203], ["Si", 0.1667, 0.6667, 0.1604], ["Si", 0.3333, 0.0, 0.1604], ["Si", 0.1667, 0.1667, 0.1604], ["Si", 0.3333, 0.5, 0.1604], ["Si", 0.5, 0.8333, 0.1604], ["Si", 0.5, 0.3333, 0.1604], ["Si", 0.6667, 0.6667, 0.1604], ["Si", 0.8333, 0.0, 0.1604], ["Si", 0.6667, 0.1667, 0.1604], ["Si", 0.8333, 0.5, 0.1604], ["Si", 0.0, 0.8333, 0.1604], ["Si", 0.0, 0.3333, 0.1604], ["C", 1.0, 0.5, 0.1736], ["C", 0.1667, 0.8333, 0.1736], ["C", 0.0, 0.0, 0.1736], ["C", 0.1667, 0.3333, 0.1736], ["C", 0.3333, 0.6667, 0.1736], ["C", 0.3333, 0.1667, 0.1736], ["C", 0.5, 0.5, 0.1736], ["C", 0.6667, 0.8333, 0.1736], ["C", 0.5, 1.0, 0.1736], ["C", 0.6667, 0.3333, 0.1736], ["C", 0.8333, 0.6667, 0.1736], ["C", 0.8333, 0.1667, 0.1736], ["Si", 1.0, 0.5, 0.2138], ["Si", 0.1667, 0.8333, 0.2138], ["Si", 0.0, 0.0, 0.2138], ["Si", 0.1667, 0.3333, 0.2138], ["Si", 0.3333, 0.6667, 0.2138], ["Si", 0.3333, 0.1667, 0.2138], ["Si", 0.5, 0.5, 0.2138], ["Si", 0.6667, 0.8333, 0.2138], ["Si", 0.5, 1.0, 0.2138], ["Si", 0.6667, 0.3333, 0.2138], ["Si", 0.8333, 0.6667, 0.2138], ["Si", 0.8333, 0.1667, 0.2138], ["C", 0.1667, 0.6667, 0.2272], ["C", 0.3333, 0.0, 0.2272], ["C", 0.1667, 0.1667, 0.2272], ["C", 0.3333, 0.5, 0.2272], ["C", 0.5, 0.8333, 0.2272], ["C", 0.5, 0.3333, 0.2272], ["C", 0.6667, 0.6667, 0.2272], ["C", 0.8333, 0.0, 0.2272], ["C", 0.6667, 0.1667, 0.2272], ["C", 0.8333, 0.5, 0.2272], ["C", 0.0, 0.8333, 0.2272], ["C", 0.0, 0.3333, 0.2272], ["H", 0.1667, 0.6667, 0.2499], ["H", 0.3333, 0.0, 0.2499], ["H", 0.1667, 0.1667, 0.2499], ["H", 0.3333, 0.5, 0.2499], ["H", 0.5, 0.8333, 0.2499], ["H", 0.5, 0.3333, 0.2499], ["H", 0.6667, 0.6667, 0.2499], ["H", 0.8333, 0.0, 0.2499], ["H", 0.6667, 0.1667, 0.2499], ["H", 0.8333, 0.5, 0.2499], ["H", 0.0, 0.8333, 0.2499], ["H", 0.0, 0.3333, 0.2499], ["O", 0.0897, 0.0633, 0.8037], ["Si", 0.145, 0.3409, 0.6491], ["Si", 0.1304, 0.6178, 0.8919], ["O", 0.6241, 0.3693, 0.8156], ["Si", 0.6053, 0.4091, 0.6378], ["O", 0.4662, 0.9996, 0.6173], ["O", 0.938, 0.1366, 0.7644], ["O", 0.1302, 0.9825, 0.9216], ["O", 0.7027, 0.6717, 0.9126], ["O", 0.0795, 0.6421, 0.803], ["O", 0.1466, 0.3214, 0.6152], ["Si", 0.3758, 0.187, 0.7502], ["O", 0.6529, 0.3466, 0.9654], ["O", 0.6352, 0.1239, 0.8029], ["Si", 0.9668, 0.0077, 0.7792], ["Nb", 0.0811, 0.0649, 0.8915], ["Si", 0.5453, 0.2151, 0.7998], ["O", 0.374, 0.5853, 0.7023], ["O", 0.4936, 0.5931, 0.7519], ["O", 0.3506, 0.9489, 0.9244], ["O", 0.1907, 0.0773, 0.8638], ["O", 0.3236, 0.655, 0.6206], ["O", 0.5152, 0.7823, 0.6631], ["O", 0.8535, 0.9861, 0.9194], ["O", 0.2788, 0.0118, 0.7502], ["Si", 0.2425, 0.981, 0.944], ["O", 0.1819, 0.855, 0.6139], ["O", 0.3425, 0.6909, 0.9658], ["O", 0.7853, 0.6747, 0.7972], ["O", 0.0319, 0.1797, 0.6599], ["O", 0.1774, 0.2604, 0.9055], ["O", 0.6353, 0.787, 0.7136], ["O", 0.8722, 0.2499, 0.7065], ["Si", 0.1145, 0.6191, 0.7702], ["O", 0.0071, 0.4566, 0.7586], ["O", 0.0021, 0.998, 0.615], ["O", 0.8095, 0.4656, 0.9208], ["O", 0.3239, 0.7373, 0.8351], ["O", 0.2807, 0.9736, 0.6617], ["O", 0.6424, 0.2803, 0.7075], ["Si", 0.4342, 0.6596, 0.7748], ["O", 0.5354, 0.8366, 0.7775], ["O", 0.8048, 0.6442, 0.9652], ["Nb", 0.72, 0.8214, 0.8916], ["Nb", 0.3231, 0.3932, 0.9319], ["O", 0.1675, 0.3384, 0.7263], ["O", 0.3078, 0.7187, 0.8899], ["O", 0.2977, 0.2459, 0.7723], ["Si", 0.5344, 0.3439, 0.6984], ["O", 0.3768, 0.1237, 0.8114], ["O", 0.4904, 0.3781, 0.9189], ["O", 0.6909, 0.8534, 0.9666], ["Si", 0.6975, 0.1665, 0.7113], ["O", 0.3706, 0.5659, 0.9208], ["O", 0.2749, 0.6344, 0.7704], ["Si", 0.6358, 0.8787, 0.6856], ["O", 0.6438, 0.3159, 0.6157], ["O", 0.3167, 0.4337, 0.6574], ["O", 0.8354, 0.1591, 0.6167], ["O", 0.8065, 0.9387, 0.7942], ["Si", 0.8373, 0.9944, 0.9532], ["O", 0.686, 0.6439, 0.853], ["Nb", 0.4341, 0.8388, 0.9377], ["Si", 0.3088, 0.468, 0.8282], ["O", 0.071, 0.6869, 0.9157], ["O", 0.6864, 0.107, 0.7452], ["O", 0.9966, 0.5042, 0.9637], ["O", 0.1133, 0.874, 0.7061], ["O", 0.2969, 0.3141, 0.8256], ["O", 0.0015, 0.9251, 0.7543], ["O", 0.8576, 0.6879, 0.6144], ["Si", 0.9124, 0.6102, 0.6368], ["O", 0.1077, 0.4631, 0.6605], ["O", 0.4443, 0.5772, 0.8051], ["O", 0.4995, 0.4947, 0.9651], ["O", 0.3931, 0.2468, 0.7185], ["O", 0.5852, 0.8704, 0.9158], ["O", 0.7955, 0.9408, 0.6725], ["Si", 0.5189, 0.6131, 0.717], ["O", 0.3171, 0.1311, 0.9635], ["O", 0.367, 0.5431, 0.8587], ["O", 0.0553, 0.4613, 0.9087], ["O", 0.3268, 0.1441, 0.6156], ["Nb", 0.6651, 0.4927, 0.9391], ["O", 0.7078, 0.8685, 0.6168], ["Si", 0.1533, 0.6139, 0.8298], ["O", 0.5865, 0.5106, 0.7078], ["Nb", 0.6954, 0.0215, 0.7789], ["O", 0.9773, 0.5268, 0.6176], ["O", 0.1594, 0.4657, 0.8216], ["O", 0.0169, 0.7232, 0.6602], ["Nb", 0.0021, 0.3008, 0.7374], ["O", 0.5368, 0.4876, 0.6181], ["Si", 0.9739, 0.5218, 0.9306], ["Si", 0.4038, 0.7124, 0.8628], ["O", 0.5136, 0.9816, 0.9664], ["O", 0.6152, 0.0178, 0.6941], ["Nb", 0.6448, 0.5642, 0.819], ["O", 0.9788, 0.9968, 0.9672], ["O", 0.0976, 0.7347, 0.752], ["O", 0.8942, 0.928, 0.8721], ["O", 0.7609, 0.5074, 0.6537], ["Nb", 0.3178, 0.6161, 0.6631], ["Si", 0.1643, 0.822, 0.6775], ["Si", 0.262, 0.179, 0.8047], ["O", 0.1692, 0.846, 0.9661], ["Nb", 0.8737, 0.0286, 0.6371], ["O", 0.5734, 0.816, 0.8642], ["Si", 0.1199, 0.886, 0.7398], ["Si", 0.3186, 0.997, 0.6283], ["O", 0.8363, 0.1392, 0.9649], ["O", 0.5043, 0.3187, 0.6648], ["O", 0.07, 0.5963, 0.8594], ["O", 0.194, 0.343, 0.9646], ["O", 0.5304, 0.2321, 0.7657], ["O", 0.243, 0.7298, 0.6829]]}, "definitions": "The barrier for holes is the channel's valence edge less the insulator's, and that for electrons is the insulator's conduction edge less the channel's. By our own rule, the glass's valence edge passes over one filled level for every 20 anions, which in oxides usually puts it 0.2 to 0.7 eV under the highest, and with nitrogen can put it further. Its conduction edge passes over up to as many empty levels that are spread over fewer than ten atoms.", "run_times": ["r²SCAN and HSE06 on the channel's crystal (8 atoms): 8 s on 16 vCPUs (Intel Xeon).", "melt, quench and vibrations of the glass with PET-MAD, 6 runs (107 atoms): 1,964 to 2,079 s each on 4 vCPUs (AMD EPYC).", "r²SCAN relaxation of the glass in the DFT code, 6 runs (107 atoms): 195 to 845 s each on 16 vCPUs (AMD EPYC).", "levels of the glass in the DFT code, once with HSE06 and twice with dielectric-dependent PBE0, 6 runs (107 atoms): 280 to 565 s each on 16 vCPUs (AMD EPYC, Intel Xeon).", "melt and quench of the insulator on the channel with PET-MAD, 10 runs (284 atoms): 806 to 1,575 s each on 16 vCPUs (AMD EPYC, Intel Xeon).", "r²SCAN relaxation of the stack in the DFT code, 10 runs (380 atoms): 199 to 353 s each on 16 vCPUs (AMD EPYC, Intel Xeon)."]}